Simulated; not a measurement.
{"formula": "Zn2AlO2N", "space_group": "Cmc2_1", "property": "point defect", "of": {"defect": "N on O's site"}, "method": {"name": "HSE06 supercell at one k-point, with the atoms held where r²SCAN left them after a search in PBEsol, and corrected for its size", "program": "VASP 6.6.1, with our DFT code for the band gap and the permittivities, and pydefect 0.10.1 for the correction", "known_error": "This sort of defect wasn't checked systematically, but donors' levels deeper than 0.1 eV were 0.3 eV from measured ones on average, and anion vacancies' 0.5 eV."}, "notes": ["Charges from +3 to −1 were calculated, in a supercell of 72 atoms whose images lie 9.5 Å apart. There, at one mean-value k-point, away from Γ, VASP relaxed 16 defect structures with PBEsol, and then, with r²SCAN, the best at each charge that the defect held. A relaxation stops, often at its first step in the second functional, once it is predicted to gain under 4 meV more in the first or 8 meV in the second, and that gain is counted. One that runs out of steps may have up to 50 meV left. The size correction (after Kumagai and Oba) uses a static permittivity of 8.0 to 10.1 by axis.", "Each charge's spin was chosen at a k-point that splits degenerate levels, and in PBEsol unless another came close there, so a higher one may be the true one. Only the nearest neighbours are listed, so longer bonds may be left out.", "The remaining notes are on the crystal's structure and ground state.", "The gap of an oxide of Zn, Cd, In or tetravalent Sn in r²SCAN is often half the real one."], "caution": "Some of these results are doubtful; see the notes after them.", "values": {"host_band_gap_eV": 3.31, "stable_charges": [1, 0, -1], "transition_levels": [{"charges": "+1/0", "above_valence_band_eV": 0.29, "below_conduction_band_eV": 3.02}, {"charges": "0/-1", "above_valence_band_eV": 1.22, "below_conduction_band_eV": 2.1}]}, "structure": {"cell": {"a": 9.463, "b": 5.531, "c": 5.169}, "sites": [["Zn", "8b", 0.1594, 0.1751, 0], ["Al", "4a", 0, 0.3406, 0.4963], ["O", "8b", 0.1551, 0.1761, 0.6045], ["N", "4a", 0, 0.3548, 0.1405]], "relaxed_in": "r²SCAN", "starting_structure": "a calculated one from the Alexandria database"}, "ground_state": {"method": "r²SCAN", "program": "our DFT code", "energy_above_hull_meV_per_atom": 10, "magnetic_order": "none"}, "notes_on_the_results": {"notes": ["VASP then ran HSE06 on four of the defect's structures and on the perfect cell, with the atoms held. Those are the states that were stable in r²SCAN or might become so, and the hybrid hasn't tested any other charge. The valence-band top is the perfect cell's highest level, moved by r²SCAN's step from its k-point to the true top, and the gap of 3.3 eV is HSE06's by our DFT code.", "As the Fermi level rises through the gap, the defect's charge goes from +1 to 0, then −1. (+1/0) lies 0.29 eV above the valence-band top and 3.02 eV below the conduction-band bottom. (0/−1) lies 1.22 eV above the valence-band top and 2.10 eV below the conduction-band bottom.", "Counting from the valence-band top, the study from r²SCAN's energies, in the same gap, has (+1/0) at 0.69 eV; (0/−1) at 1.50 eV.", "At a charge of −1, it has 1 Al at 1.82 Å and 3 Zn at 1.91 to 1.94 Å, where O had 1 Al at 1.81 Å and 3 Zn at 2.01 to 2.04 Å. At a charge of 0, with one unpaired electron and 49% of the atoms' spin on one N, it has 1 Al at 1.88 Å and 3 Zn at 1.96 Å, where O had 1 Al at 1.81 Å and 3 Zn at 2.01 to 2.04 Å. At a charge of +1, with two unpaired electrons and 55% of the atoms' spin on two N, it has 1 Al at 1.91 Å and 3 Zn at 1.99 Å, where O had 1 Al at 1.81 Å and 3 Zn at 2.01 to 2.04 Å.", "HSE06 often makes so wide a gap too narrow, by a few tenths of an eV or, in the widest, by over 2 eV, so levels may lie further from one edge or both than is given, and one just inside the true gap may be missed."]}, "run_times": {"this_property": ["Our DFT code, r²SCAN single point (12 atoms, 72 k-points): 8 s on 4 vCPUs (AMD EPYC).", "Our DFT code, HSE06 single point with band energies (12 atoms, 105 k-points, bands at 4 k-points): 80 s on 16 vCPUs (AMD EPYC).", "Our DFT code, r²SCAN single point with band energies (12 atoms, 126 k-points, bands at 4 k-points): 25 s on 4 vCPUs (Intel Xeon Platinum 8259CL).", "Our DFT code, r²SCAN DFPT Γ-point phonons, permittivity and Born charges with their ground state (12 atoms, 120 k-points, further k-points of its own for the field's response): 38 s on 16 vCPUs (AMD EPYC).", "pydefect, finite-size charge corrections, 25 runs: 2 to 3 s each on 4 vCPUs, summing to 55 s.", "Its runs, timed or not, include those on the perfect crystal, and the semilocal search for the defect's structures."]}}